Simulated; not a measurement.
{"material": "WRh₃ on Si(110)", "family": "metallic compounds on silicon and germanium", "design": {"semiconductor": "Si", "face": "(110)", "contact": "WRh3"}, "name": "WRh₃ on Si(110)", "semiconductor": "Si", "semiconductor_face": "(110)", "contact": "WRh3", "contact_structure": "relaxed from COD 1523678", "contact_space_group": "P6_3/mmc", "spin": "none, so any magnetic order is left out", "terminating_element": null, "segregated_element": null, "method": "Periodic cells of alternating semiconductor and contact, each with two interfaces and its own orientation of the contact, which takes the strain. The learned potential PET-MAD chose each cell's endings and arrangement. Our DFT code then relaxed all but the semiconductor's middle in r²SCAN (PAW, 480 eV). A barrier joins r²SCAN's Fermi level to the bulk's HSE06 band edges through the electrostatic potential in that middle, with spin–orbit coupling in the valence edge. It and the interface energy are means of the cell's two interfaces. The interface energy is against the bulk semiconductor and the strained contact, whose strain energy is the learned potential's, at the chemical potentials given, which are in the middle of any range that is left free, and against the pure element for any added atoms. That with no reservoir has each cell at the potentials that favour it least, of those that the two crystals allow. A relaxation has settled once its forces are under 0.12 eV/Å and the next step promises under 0.03 eV, or once they are under 0.35 eV/Å and two steps have gained under 0.03 eV.", "check_against_measurements": {"summary": "This method failed its comparison with measurements on such contacts. Against published barriers of 12 compound contacts on Si and Ge, half of them sputtered nitrides and most with one reading, it was 0.30 eV off (root mean square). The difference between two contacts was 0.36 eV off, which is worse than the 0.26 eV of predicting none, and had the right sign in only 7 of 18 pairs that differ by 0.2 eV or more. Three of the nitrides, including the worst miss, had an amorphous layer at the interface, which the calculation lacks, but it fails without them too. SiGe and interface energies are unchecked. So these values are this method's, and aren't known to be a real contact's.", "properties": {}}, "notes": ["every interface is clean and at 0 K; the search lets the outer 3 to 4 Å of each crystal mix, which for a reactive metal can take up most or all of the contact, as that may be only 11 Å thick", "the search is short and can miss the lowest arrangement, and the barriers have no image lowering or band bending", "the k-mesh is shifted to leave out the zone's centre, so states at a band's very edge aren't sampled; a negative barrier means that the Fermi level lies in the band, and its size is rough", "VASP supplied the band edges' small steps from the k-mesh to the true extrema, and the spin–orbit shift"], "caution": "Some of these results are doubtful; see the notes after them.", "electron_barrier_eV": 0.67, "hole_barrier_eV": 0.45, "hse06_band_gap_eV": 1.12, "interface_energy_J_per_m2": -0.24, "interface_energy_with_no_reservoir_J_per_m2": -0.06, "values_are": "means over the cells", "cells_without_a_result": 0, "barrier_standard_error_eV": 0.1, "barrier_standard_error_is": "from the 0.14 eV by which such a contact's cells usually scatter", "chemical_potentials_against_the_elements_eV": {"Si": 0.0, "W": -0.56, "Rh": -0.19}, "cells": [{"contact_face": "(0001)", "contact_strains_percent": [1.6, -0.5], "area_angstrom2": 104.6, "formula": "Rh97Si130W28", "electron_barrier_eV": 0.66, "hole_barrier_eV": 0.46, "interface_energy_J_per_m2": -0.26, "k_mesh": [6, 2, 1], "largest_force_eV_per_angstrom": 0.114, "relaxation_settled": true, "thickest_mixed_layer_angstrom": 2.6, "contact_atoms": 125, "contact_atoms_over_3.6_angstrom_from_the_semiconductors": 73, "structure_from_the_learned_potential": {"lattice_angstrom": [[0.0, 5.44, 0.0], [-19.232, 0.0, 0.0], [-8.414, -2.623, 41.203]], "species": ["W", "W", "W", "Rh", "W", "Rh", "Rh", "Rh", "Rh", "Rh", "Rh", "Rh", "Rh", "Rh", "Rh", "Rh", "Si", "Si", "Si", "Si", "Si", "Si", "Si", "Si", "Rh", "Rh", "Rh", "W", "Rh", "Rh", "Rh", "Rh", "Rh", "Rh", "Si", "Rh", "Rh", "Si", "Si", "Rh", "Si", "Si", "Si", "Si", "Si", "Si", "Si", "Si", "Si", "Si", "Si", "Si", "Si", "Si", "Si", "Si", "Si", "Si", "Si", "Si", "Si", "Si", "Si", "Si", "Si", "Si", "Si", "Si", "Si", "Si", "Si", "Si", "Si", "Si", "Si", "Si", "Si", "Si", "Si", "Si", "Si", "Si", "Si", "Si", "Si", "Si", "Si", "Si", "Si", "Si", "Si", "Si", "Si", "Si", "Si", "Si", "Si", "Si", "Si", "Si", "Si", "Si", "Si", "Si", "Si", "Si", "Si", "Si", "Si", "Si", "Si", "Si", "Si", "Si", "Si", "Si", "Si", "Si", "Si", "Si", "Si", "Si", "Si", "Si", "Si", "Si", "Si", "Si", "Si", "Si", "Si", "Si", "Si", "Si", "Si", "Si", "Si", "Si", "Si", "Si", "Si", "Si", "Si", "Si", "Si", "Si", "Si", "Si", "Si", "Si", "Si", "Rh", "Si", "Si", "Si", "Rh", "Si", "Si", "Si", "Rh", "Rh", "Rh", "Rh", "Rh", "Rh", "Rh", "Rh", "Rh", "Rh", "Rh", "Si", "W", "Si", "W", "W", "Rh", "W", "Rh", "Rh", "Rh", "W", "Rh", "W", "Rh", "Rh", "Rh", "Rh", "Rh", "Rh", "Rh", "W", "Rh", "Rh", "Rh", "Rh", "Rh", "Rh", "Rh", "Rh", "Rh", "Rh", "Rh", "Rh", "W", "W", "W", "W", "Rh", "Rh", "Rh", "Rh", "Rh", "Rh", "Rh", "Rh", "Rh", "Rh", "Rh", "Rh", "W", "W", "W", "W", "Rh", "Rh", "Rh", "Rh", "Rh", "Rh", "Rh", "Rh", "Rh", "Rh", "Rh", "Rh", "W", "W", "W", "W", "Rh", "Rh", "Rh", "Rh", "Rh", "Rh", "Rh", "Rh", "Rh", "Rh", "Rh", "Rh", "W", "W", "W", "W"], "cartesian_positions_angstrom": [[-1.192, 2.888, -14.779], [-15.77, 0.158, -14.667], [-6.051, 5.415, -14.664], [-13.31, 4.2, -14.744], [-10.913, 2.808, -14.686], [-1.323, 0.171, -14.601], [-10.974, 0.181, -14.741], [-8.543, 1.534, -14.56], [-15.695, 2.951, -14.583], [-3.688, 4.179, -14.589], [-13.364, 1.468, -14.656], [-3.681, 1.441, -14.595], [-18.191, 1.508, -14.472], [-6.064, 2.785, -14.442], [-8.582, 4.224, -14.342], [-18.121, 4.247, -14.327], [-2.726, 2.836, -12.811], [-16.751, 2.196, -12.696], [-13.821, 2.87, -12.779], [-13.779, 5.395, -12.714], [-9.74, 0.424, -12.846], [-5.041, 1.439, -12.645], [-0.619, 4.857, -12.584], [-7.251, 3.427, -12.463], [-7.241, 0.424, -12.376], [-11.649, 4.122, -12.579], [-9.226, 2.457, -11.681], [-4.868, 4.033, -12.047], [-11.997, 1.412, -12.109], [-15.602, 4.124, -11.848], [-2.737, 0.565, -11.819], [-17.856, 0.4, -11.685], [-18.653, 3.088, -11.528], [-14.937, 1.437, -11.115], [-0.726, 1.318, -10.719], [-2.216, 3.248, -10.547], [-9.934, 5.145, -10.655], [-11.218, 3.054, -10.543], [-4.254, 2.076, -10.329], [-6.634, 2.303, -10.172], [-16.978, 2.084, -10.111], [-6.192, 5.379, -10.313], [-12.088, 5.08, -9.517], [-8.893, 1.529, -9.537], [-14.544, 4.85, -9.869], [0.004, 4.699, -9.879], [-3.822, 5.094, -9.867], [-13.088, 1.747, -9.675], [-8.054, 4.292, -9.592], [-5.855, 2.746, -7.864], [-9.636, 2.644, -7.555], [-1.928, 2.851, -7.936], [-11.56, 4.004, -7.512], [-17.224, 2.715, -7.796], [-3.893, 4.144, -7.686], [-15.298, 4.08, -7.727], [-13.451, 2.671, -7.536], [0.084, 4.048, -7.653], [-7.759, 3.996, -7.347], [-13.481, 1.288, -5.696], [-9.654, 1.307, -5.682], [-5.747, 1.418, -5.857], [-1.923, 1.414, -5.934], [-17.27, 1.373, -5.823], [-11.552, -0.01, -5.696], [-7.677, 0.097, -5.664], [-3.851, 0.044, -5.772], [0.014, 0.044, -5.8], [-15.393, -0.03, -5.783], [-11.539, 4.08, -3.846], [-7.693, 4.08, -3.846], [-3.846, 4.08, -3.846], [0.0, 4.08, -3.846], [-15.386, 4.08, -3.846], [-9.616, 2.72, -3.846], [-5.77, 2.72, -3.846], [-1.923, 2.72, -3.846], [-17.309, 2.72, -3.846], [-13.462, 2.72, -3.846], [-9.616, 1.36, -1.923], [-5.77, 1.36, -1.923], [-1.923, 1.36, -1.923], [-17.309, 1.36, -1.923], [-13.462, 1.36, -1.923], [-7.693, 0.0, -1.923], [-3.846, 0.0, -1.923], [-19.232, 0.0, -1.923], [-15.386, 0.0, -1.923], [-11.539, 0.0, -1.923], [-7.693, 4.08, 0.0], [-3.846, 4.08, 0.0], [0.0, 4.08, 0.0], [-15.386, 4.08, 0.0], [-11.539, 4.08, 0.0], [-5.77, 2.72, 0.0], [-1.923, 2.72, 0.0], [-17.309, 2.72, 0.0], [-13.462, 2.72, 0.0], [-9.616, 2.72, 0.0], [-5.77, 1.36, 1.923], [-1.923, 1.36, 1.923], [-17.309, 1.36, 1.923], [-13.462, 1.36, 1.923], [-9.616, 1.36, 1.923], [-3.846, 0.0, 1.923], [-19.232, 0.0, 1.923], [-15.386, 0.0, 1.923], [-11.539, 0.0, 1.923], [-7.693, 0.0, 1.923], [-3.846, 4.08, 3.846], [0.0, 4.08, 3.846], [-15.386, 4.08, 3.846], [-11.539, 4.08, 3.846], [-7.693, 4.08, 3.846], [-1.923, 2.72, 3.846], [-17.309, 2.72, 3.846], [-13.462, 2.72, 3.846], [-9.616, 2.72, 3.846], [-5.77, 2.72, 3.846], [-1.924, 1.379, 5.78], [-17.318, 1.354, 5.788], [-13.474, 1.351, 5.788], [-9.622, 1.346, 5.751], [-5.758, 1.354, 5.744], [-0.007, -0.0, 5.783], [-15.397, -0.024, 5.797], [-11.551, -0.013, 5.781], [-7.689, 0.014, 5.745], [-3.839, 0.005, 5.767], [-9.579, 2.73, 7.64], [-7.67, 4.078, 7.635], [-5.776, 2.73, 7.638], [-11.517, 4.032, 7.696], [-1.95, 2.766, 7.695], [-15.419, 4.025, 7.724], [-13.459, 2.691, 7.742], [-19.248, 4.103, 7.731], [-3.879, 4.117, 7.71], [-17.354, 2.683, 7.747], [-9.523, 1.29, 9.47], [-11.426, -0.078, 9.617], [-13.412, 1.2, 9.588], [-5.871, 1.432, 9.577], [-7.651, 5.316, 9.617], [-3.908, 0.14, 9.59], [-1.978, 1.483, 9.654], [-15.404, 5.38, 9.646], [-0.101, 0.038, 9.67], [-17.353, 1.365, 9.737], [-6.324, 2.776, 11.498], [-0.762, 4.202, 11.552], [-2.507, 2.679, 11.589], [-8.911, 2.109, 11.57], [-15.183, 4.245, 11.711], [-3.884, 4.592, 11.699], [-8.159, 4.378, 11.73], [-17.577, 2.663, 11.734], [-10.703, 4.567, 11.74], [-13.601, 1.9, 11.791], [-4.938, 3.286, 13.281], [-0.09, 2.83, 13.338], [-16.934, 4.3, 13.372], [-7.334, 1.579, 13.326], [-14.511, 0.3, 13.422], [-12.049, 1.5, 13.539], [-12.194, 4.237, 13.535], [-4.58, 0.642, 13.446], [-2.276, 4.659, 13.493], [-9.798, 2.968, 13.518], [-16.874, 1.566, 13.608], [-6.836, 4.719, 13.659], [-19.146, 0.223, 13.678], [-2.354, 1.723, 13.701], [-9.684, 0.316, 13.7], [-14.497, 2.991, 13.797], [-3.282, 2.952, 15.6], [-12.894, 0.218, 15.7], [-0.848, 1.59, 15.692], [-5.622, 4.351, 15.69], [-8.059, 0.212, 15.682], [-17.694, 2.936, 15.718], [-0.819, 4.303, 15.719], [-8.095, 2.949, 15.707], [-17.668, 0.169, 15.763], [-10.496, 4.338, 15.746], [-15.306, 4.332, 15.783], [-5.721, 1.664, 15.712], [-12.873, 2.937, 15.794], [-10.483, 1.628, 15.784], [-15.271, 1.562, 15.799], [-3.321, 0.243, 15.773], [-7.277, 4.31, 17.861], [-2.475, 1.599, 17.849], [-16.893, 4.286, 17.94], [-12.084, 1.574, 17.933], [-7.298, 1.603, 17.875], [-2.486, 4.305, 17.862], [-16.902, 1.587, 17.922], [-12.082, 4.317, 17.93], [-9.652, 2.972, 17.912], [-4.893, 0.252, 17.877], [-0.046, 2.94, 17.894], [-14.465, 0.224, 17.949], [-4.881, 2.947, 17.857], [-0.067, 0.221, 17.913], [-14.488, 2.954, 17.948], [-9.677, 0.237, 17.929], [-3.304, 2.946, 20.037], [-17.71, 0.225, 20.088], [-12.905, 2.945, 20.101], [-8.084, 0.232, 20.068], [-5.687, 1.603, 20.053], [-0.877, 4.308, 20.052], [-15.294, 1.585, 20.108], [-10.481, 4.317, 20.09], [-5.686, 4.311, 20.047], [-0.877, 1.586, 20.057], [-15.294, 4.302, 20.114], [-10.478, 1.598, 20.087], [-8.074, 2.958, 20.078], [-3.282, 0.234, 20.033], [-17.696, 2.947, 20.095], [-12.889, 0.225, 20.104], [-7.274, 4.303, 22.255], [-2.491, 1.592, 22.207], [-16.897, 4.31, 22.288], [-12.082, 1.578, 22.258], [-7.275, 1.604, 22.249], [-2.492, 4.311, 22.196], [-16.9, 1.596, 22.271], [-12.09, 4.31, 22.261], [-9.646, 2.956, 22.252], [-4.883, 0.239, 22.225], [-0.049, 2.956, 22.229], [-14.478, 0.22, 22.292], [-4.897, 2.964, 22.222], [-0.063, 0.23, 22.217], [-14.499, 2.937, 22.284], [-9.664, 0.244, 22.237], [-3.337, 2.954, 24.374], [-17.708, 0.271, 24.474], [-12.893, 2.922, 24.415], [-8.027, 0.25, 24.422], [-5.714, 1.634, 24.45], [-0.911, 4.329, 24.352], [-15.324, 1.556, 24.49], [-10.47, 4.33, 24.385], [-5.703, 4.337, 24.462], [-0.873, 1.574, 24.347], [-15.28, 4.288, 24.49], [-10.479, 1.608, 24.409], [-8.07, 2.938, 24.514], [-3.299, 0.212, 24.332], [-17.685, 2.963, 24.445], [-12.878, 0.22, 24.454]]}, "structure_relaxed_in_r2scan": {"lattice_angstrom": [[0.0, 5.44, 0.0], [-19.232, 0.0, 0.0], [-8.424, -2.624, 41.169]], "species": ["W", "W", "W", "Rh", "W", "Rh", "Rh", "Rh", "Rh", "Rh", "Rh", "Rh", "Rh", "Rh", "Rh", "Rh", "Si", "Si", "Si", "Si", "Si", "Si", "Si", "Si", "Rh", "Rh", "Rh", "W", "Rh", "Rh", "Rh", "Rh", "Rh", "Rh", "Si", "Rh", "Rh", "Si", "Si", "Rh", "Si", "Si", "Si", "Si", "Si", "Si", "Si", "Si", "Si", "Si", "Si", "Si", "Si", "Si", "Si", "Si", "Si", "Si", "Si", "Si", "Si", "Si", "Si", "Si", "Si", "Si", "Si", "Si", "Si", "Si", "Si", "Si", "Si", "Si", "Si", "Si", "Si", "Si", "Si", "Si", "Si", "Si", "Si", "Si", "Si", "Si", "Si", "Si", "Si", "Si", "Si", "Si", "Si", "Si", "Si", "Si", "Si", "Si", "Si", "Si", "Si", "Si", "Si", "Si", "Si", "Si", "Si", "Si", "Si", "Si", "Si", "Si", "Si", "Si", "Si", "Si", "Si", "Si", "Si", "Si", "Si", "Si", "Si", "Si", "Si", "Si", "Si", "Si", "Si", "Si", "Si", "Si", "Si", "Si", "Si", "Si", "Si", "Si", "Si", "Si", "Si", "Si", "Si", "Si", "Si", "Si", "Si", "Si", "Si", "Si", "Si", "Rh", "Si", "Si", "Si", "Rh", "Si", "Si", "Si", "Rh", "Rh", "Rh", "Rh", "Rh", "Rh", "Rh", "Rh", "Rh", "Rh", "Rh", "Si", "W", "Si", "W", "W", "Rh", "W", "Rh", "Rh", "Rh", "W", "Rh", "W", "Rh", "Rh", "Rh", "Rh", "Rh", "Rh", "Rh", "W", "Rh", "Rh", "Rh", "Rh", "Rh", "Rh", "Rh", "Rh", "Rh", "Rh", "Rh", "Rh", "W", "W", "W", "W", "Rh", "Rh", "Rh", "Rh", "Rh", "Rh", "Rh", "Rh", "Rh", "Rh", "Rh", "Rh", "W", "W", "W", "W", "Rh", "Rh", "Rh", "Rh", "Rh", "Rh", "Rh", "Rh", "Rh", "Rh", "Rh", "Rh", "W", "W", "W", "W", "Rh", "Rh", "Rh", "Rh", "Rh", "Rh", "Rh", "Rh", "Rh", "Rh", "Rh", "Rh", "W", "W", "W", "W"], "cartesian_positions_angstrom": [[-1.215, 2.861, -14.745], [-15.787, 0.166, -14.647], [-6.036, 5.436, -14.67], [-13.297, 4.23, -14.736], [-10.918, 2.836, -14.672], [-1.285, 0.149, -14.641], [-10.934, 0.176, -14.755], [-8.538, 1.516, -14.572], [-15.684, 2.939, -14.582], [-3.682, 4.179, -14.594], [-13.343, 1.492, -14.65], [-3.653, 1.459, -14.606], [-18.175, 1.526, -14.485], [-6.055, 2.786, -14.443], [-8.572, 4.212, -14.366], [-18.123, 4.27, -14.377], [-2.712, 2.844, -12.778], [-16.785, 2.28, -12.685], [-13.808, 2.893, -12.772], [-13.779, 5.436, -12.711], [-9.723, 0.409, -12.829], [-5.01, 1.429, -12.646], [-0.603, 4.929, -12.585], [-7.263, 3.421, -12.484], [-7.211, 0.413, -12.386], [-11.662, 4.156, -12.559], [-9.243, 2.442, -11.682], [-4.849, 4.011, -12.05], [-11.994, 1.45, -12.112], [-15.581, 4.151, -11.845], [-2.788, 0.548, -11.81], [-17.821, 0.428, -11.752], [-18.728, 3.088, -11.516], [-14.925, 1.467, -11.089], [-0.79, 1.325, -10.646], [-2.283, 3.262, -10.521], [-9.936, 5.156, -10.624], [-11.223, 3.077, -10.527], [-4.262, 2.056, -10.28], [-6.642, 2.314, -10.222], [-17.013, 2.047, -10.124], [-6.19, 5.394, -10.327], [-12.114, 5.084, -9.495], [-8.854, 1.535, -9.539], [-14.567, 4.876, -9.846], [0.04, 4.753, -9.887], [-3.83, 5.102, -9.847], [-13.06, 1.761, -9.647], [-8.05, 4.299, -9.598], [-5.845, 2.728, -7.879], [-9.637, 2.627, -7.556], [-1.92, 2.81, -7.903], [-11.549, 4.006, -7.499], [-17.228, 2.688, -7.793], [-3.867, 4.117, -7.671], [-15.318, 4.078, -7.722], [-13.454, 2.681, -7.52], [0.081, 4.037, -7.662], [-7.752, 3.975, -7.343], [-13.486, 1.286, -5.691], [-9.653, 1.306, -5.677], [-5.74, 1.418, -5.86], [-1.925, 1.4, -5.911], [-17.278, 1.364, -5.816], [-11.551, -0.007, -5.69], [-7.674, 0.095, -5.67], [-3.851, 0.034, -5.763], [0.014, 0.027, -5.796], [-15.401, -0.033, -5.78], [-11.539, 4.08, -3.846], [-7.693, 4.08, -3.846], [-3.846, 4.08, -3.846], [0.0, 4.08, -3.846], [-15.386, 4.08, -3.846], [-9.616, 2.72, -3.846], [-5.77, 2.72, -3.846], [-1.923, 2.72, -3.846], [-17.309, 2.72, -3.846], [-13.462, 2.72, -3.846], [-9.616, 1.36, -1.923], [-5.77, 1.36, -1.923], [-1.923, 1.36, -1.923], [-17.309, 1.36, -1.923], [-13.462, 1.36, -1.923], [-7.693, 0.0, -1.923], [-3.846, 0.0, -1.923], [-19.232, 0.0, -1.923], [-15.386, 0.0, -1.923], [-11.539, 0.0, -1.923], [-7.693, 4.08, 0.0], [-3.846, 4.08, 0.0], [0.0, 4.08, 0.0], [-15.386, 4.08, 0.0], [-11.539, 4.08, 0.0], [-5.77, 2.72, 0.0], [-1.923, 2.72, 0.0], [-17.309, 2.72, 0.0], [-13.462, 2.72, 0.0], [-9.616, 2.72, 0.0], [-5.77, 1.36, 1.923], [-1.923, 1.36, 1.923], [-17.309, 1.36, 1.923], [-13.462, 1.36, 1.923], [-9.616, 1.36, 1.923], [-3.846, 0.0, 1.923], [-19.232, 0.0, 1.923], [-15.386, 0.0, 1.923], [-11.539, 0.0, 1.923], [-7.693, 0.0, 1.923], [-3.846, 4.08, 3.846], [0.0, 4.08, 3.846], [-15.386, 4.08, 3.846], [-11.539, 4.08, 3.846], [-7.693, 4.08, 3.846], [-1.923, 2.72, 3.846], [-17.309, 2.72, 3.846], [-13.462, 2.72, 3.846], [-9.616, 2.72, 3.846], [-5.77, 2.72, 3.846], [-1.928, 1.376, 5.781], [-17.32, 1.357, 5.79], [-13.472, 1.354, 5.79], [-9.622, 1.344, 5.75], [-5.758, 1.35, 5.741], [-0.008, 0.0, 5.782], [-15.397, -0.017, 5.793], [-11.549, -0.012, 5.785], [-7.689, 0.013, 5.743], [-3.843, -0.001, 5.772], [-9.578, 2.723, 7.641], [-7.671, 4.074, 7.626], [-5.785, 2.716, 7.635], [-11.512, 4.036, 7.7], [-1.955, 2.76, 7.7], [-15.422, 4.03, 7.716], [-13.458, 2.704, 7.737], [-19.255, 4.106, 7.731], [-3.888, 4.107, 7.714], [-17.355, 2.688, 7.75], [-9.517, 1.285, 9.478], [-11.422, -0.069, 9.626], [-13.412, 1.215, 9.582], [-5.891, 1.417, 9.577], [-7.657, 5.292, 9.608], [-3.925, 0.137, 9.588], [-1.996, 1.498, 9.666], [-15.401, 5.384, 9.638], [-0.1, 0.059, 9.663], [-17.346, 1.377, 9.742], [-6.336, 2.736, 11.505], [-0.674, 4.207, 11.559], [-2.444, 2.734, 11.601], [-8.937, 2.091, 11.59], [-15.195, 4.319, 11.735], [-3.881, 4.578, 11.702], [-8.152, 4.349, 11.724], [-17.592, 2.641, 11.77], [-10.737, 4.59, 11.768], [-13.61, 1.839, 11.804], [-4.936, 3.26, 13.282], [-0.081, 2.835, 13.414], [-16.929, 4.312, 13.391], [-7.341, 1.585, 13.361], [-14.503, 0.32, 13.461], [-12.058, 1.507, 13.551], [-12.17, 4.252, 13.582], [-4.632, 0.602, 13.427], [-2.289, 4.662, 13.544], [-9.795, 2.977, 13.537], [-16.901, 1.579, 13.653], [-6.816, 4.739, 13.65], [-19.193, 0.236, 13.647], [-2.39, 1.748, 13.694], [-9.649, 0.311, 13.715], [-14.488, 2.988, 13.777], [-3.259, 2.955, 15.657], [-12.89, 0.217, 15.704], [-0.864, 1.574, 15.718], [-5.646, 4.34, 15.711], [-8.069, 0.223, 15.719], [-17.698, 2.938, 15.742], [-0.822, 4.31, 15.746], [-8.093, 2.956, 15.709], [-17.68, 0.156, 15.744], [-10.484, 4.335, 15.756], [-15.295, 4.313, 15.768], [-5.705, 1.646, 15.738], [-12.884, 2.936, 15.793], [-10.487, 1.63, 15.772], [-15.269, 1.567, 15.794], [-3.33, 0.248, 15.764], [-7.272, 4.306, 17.874], [-2.471, 1.597, 17.861], [-16.888, 4.294, 17.936], [-12.076, 1.572, 17.936], [-7.292, 1.606, 17.88], [-2.476, 4.318, 17.868], [-16.898, 1.587, 17.911], [-12.08, 4.316, 17.92], [-9.647, 2.967, 17.911], [-4.879, 0.251, 17.874], [-0.04, 2.943, 17.907], [-14.464, 0.221, 17.946], [-4.873, 2.958, 17.846], [-0.056, 0.225, 17.908], [-14.49, 2.951, 17.938], [-9.675, 0.241, 17.923], [-3.297, 2.956, 20.035], [-17.703, 0.23, 20.086], [-12.899, 2.947, 20.092], [-8.08, 0.237, 20.06], [-5.677, 1.61, 20.046], [-0.88, 4.317, 20.05], [-15.297, 1.588, 20.1], [-10.482, 4.316, 20.08], [-5.676, 4.324, 20.044], [-0.879, 1.588, 20.047], [-15.302, 4.307, 20.102], [-10.479, 1.599, 20.076], [-8.059, 2.96, 20.07], [-3.273, 0.239, 20.036], [-17.685, 2.948, 20.083], [-12.879, 0.225, 20.089], [-7.267, 4.317, 22.237], [-2.475, 1.604, 22.193], [-16.878, 4.312, 22.278], [-12.07, 1.576, 22.242], [-7.266, 1.606, 22.231], [-2.482, 4.32, 22.193], [-16.887, 1.596, 22.259], [-12.083, 4.309, 22.244], [-9.635, 2.949, 22.231], [-4.872, 0.248, 22.222], [-0.04, 2.961, 22.208], [-14.475, 0.224, 22.274], [-4.897, 2.967, 22.213], [-0.057, 0.233, 22.207], [-14.497, 2.941, 22.263], [-9.663, 0.237, 22.228], [-3.337, 2.971, 24.351], [-17.723, 0.267, 24.446], [-12.892, 2.922, 24.39], [-8.047, 0.248, 24.414], [-5.697, 1.644, 24.444], [-0.91, 4.339, 24.341], [-15.313, 1.575, 24.48], [-10.47, 4.328, 24.366], [-5.697, 4.337, 24.429], [-0.879, 1.573, 24.326], [-15.275, 4.295, 24.467], [-10.48, 1.591, 24.388], [-8.064, 2.946, 24.467], [-3.28, 0.232, 24.316], [-17.683, 2.961, 24.413], [-12.872, 0.217, 24.422]]}}, {"contact_face": "(20-21)", "contact_strains_percent": [-0.5, -2.7], "area_angstrom2": 104.6, "formula": "Rh84Si130W24", "electron_barrier_eV": 0.68, "hole_barrier_eV": 0.44, "interface_energy_J_per_m2": -0.22, "rough_electron_barriers_at_the_semiconductors_upper_and_lower_faces_from_the_field_in_its_middle_eV": [0.85, 0.5], "k_mesh": [6, 2, 1], "largest_force_eV_per_angstrom": 0.235, "relaxation_settled": true, "thickest_mixed_layer_angstrom": 3.4, "contact_atoms": 108, "contact_atoms_over_3.6_angstrom_from_the_semiconductors": 48, "structure_from_the_learned_potential": {"lattice_angstrom": [[0.0, 5.44, 0.0], [-19.232, 0.0, 0.0], [3.629, 1.267, 38.16]], "species": ["W", "W", "Rh", "Rh", "Rh", "Rh", "Rh", "Rh", "W", "Rh", "Rh", "Rh", "Rh", "W", "Rh", "Si", "Si", "Si", "Si", "W", "Si", "Si", "Rh", "Rh", "Rh", "Rh", "Rh", "Rh", "Rh", "Rh", "Rh", "Rh", "Rh", "Si", "Si", "Si", "Si", "Si", "Si", "Si", "Si", "Si", "Rh", "Si", "Si", "Si", "Si", "Si", "Si", "Si", "Si", "Si", "Si", "Si", "Si", "Si", "Si", "Si", "Si", "Si", "Si", "Si", "Si", "Si", "Si", "Si", "Si", "Si", "Si", "Si", "Si", "Si", "Si", "Si", "Si", "Si", "Si", "Si", "Si", "Si", "Si", "Si", "Si", "Si", "Si", "Si", "Si", "Si", "Si", "Si", "Si", "Si", "Si", "Si", "Si", "Si", "Si", "Si", "Si", "Si", "Si", "Si", "Si", "Si", "Si", "Si", "Si", "Si", "Si", "Si", "Si", "Si", "Si", "Si", "Si", "Si", "Si", "Si", "Si", "Si", "Si", "Si", "Si", "Si", "Si", "Si", "Si", "Si", "Si", "Si", "Si", "Si", "Si", "Si", "Si", "Si", "Si", "Si", "Si", "Si", "Si", "Si", "Si", "Si", "Si", "Si", "Si", "Rh", "Si", "Rh", "Rh", "Si", "Rh", "Rh", "Si", "Si", "Si", "Si", "Rh", "Rh", "Rh", "Rh", "W", "Rh", "Si", "Si", "Si", "Si", "Rh", "Rh", "W", "Rh", "Si", "W", "Rh", "Rh", "Rh", "Rh", "Rh", "Rh", "W", "W", "Rh", "Rh", "Rh", "Rh", "Rh", "Rh", "W", "W", "W", "W", "Rh", "Rh", "Rh", "Rh", "Rh", "Rh", "Rh", "Rh", "Rh", "Rh", "Rh", "Rh", "W", "W", "W", "W", "Rh", "Rh", "Rh", "Rh", "Rh", "Rh", "Rh", "Rh", "Rh", "Rh", "Rh", "Rh", "W", "W", "W", "W", "Rh", "Rh", "Rh", "Rh", "Rh", "Rh", "Rh", "Rh", "Rh", "Rh", "Rh", "Rh", "W", "W"], "cartesian_positions_angstrom": [[-7.502, 5.429, -14.432], [-17.441, 2.671, -14.649], [-7.783, 2.678, -14.42], [-3.252, 4.068, -14.388], [-17.416, 5.377, -14.675], [-12.635, 1.291, -14.444], [-12.624, 4.014, -14.374], [-3.266, 1.321, -14.333], [-14.857, 5.378, -14.13], [-0.464, 1.299, -14.173], [-9.981, 1.278, -14.055], [-9.974, 4.079, -14.007], [-0.492, 3.999, -14.213], [-5.356, 2.734, -13.808], [-14.939, 2.663, -14.1], [-5.136, 5.413, -13.348], [-1.841, 2.603, -12.801], [-1.97, 5.436, -12.732], [-9.048, 5.54, -12.183], [-11.558, 2.62, -12.413], [-8.983, 2.663, -12.22], [-18.475, 5.298, -12.63], [-6.931, 1.405, -11.851], [-16.625, 3.989, -12.382], [-7.181, 4.127, -12.07], [-16.702, 1.337, -12.37], [-11.283, 5.317, -11.743], [-13.829, 1.322, -12.001], [-3.316, 3.896, -11.491], [-13.842, 4.051, -11.888], [-3.993, 1.2, -11.517], [-0.268, 1.304, -11.189], [-0.445, 3.936, -11.25], [-5.424, 3.137, -10.981], [-17.825, 2.634, -10.284], [-15.447, 2.615, -10.756], [-15.592, 5.4, -10.852], [-10.678, 3.403, -10.243], [-2.145, 2.273, -10.059], [-11.004, 0.084, -9.269], [-12.96, 2.652, -10.119], [-7.517, 5.257, -9.86], [-9.368, 1.452, -10.111], [-13.208, 5.502, -10.05], [-3.34, 5.275, -9.575], [-5.578, 1.157, -9.614], [-0.926, -0.095, -9.449], [-15.109, 0.675, -8.743], [-17.402, 2.88, -7.874], [-5.74, 2.673, -7.767], [-11.393, 3.96, -7.557], [-15.421, 4.132, -7.572], [-9.49, 2.515, -7.873], [-1.998, 2.764, -7.694], [-7.667, 4.009, -7.81], [-3.899, 4.11, -7.613], [-0.123, 4.188, -7.583], [-13.503, 2.754, -7.773], [-13.431, 1.352, -5.806], [-9.549, 1.333, -5.808], [-5.787, 1.365, -5.784], [-1.956, 1.372, -5.785], [-17.334, 1.444, -5.872], [-11.484, 0.002, -5.739], [-7.665, -0.068, -5.834], [-3.875, 0.026, -5.726], [-0.014, 0.073, -5.7], [-15.408, 0.049, -5.7], [-11.539, 4.08, -3.846], [-7.693, 4.08, -3.846], [-3.846, 4.08, -3.846], [0.0, 4.08, -3.846], [-15.386, 4.08, -3.846], [-9.616, 2.72, -3.846], [-5.77, 2.72, -3.846], [-1.923, 2.72, -3.846], [-17.309, 2.72, -3.846], [-13.462, 2.72, -3.846], [-9.616, 1.36, -1.923], [-5.77, 1.36, -1.923], [-1.923, 1.36, -1.923], [-17.309, 1.36, -1.923], [-13.462, 1.36, -1.923], [-7.693, 0.0, -1.923], [-3.846, 0.0, -1.923], [-19.232, 0.0, -1.923], [-15.386, 0.0, -1.923], [-11.539, 0.0, -1.923], [-7.693, 4.08, 0.0], [-3.846, 4.08, 0.0], [0.0, 4.08, 0.0], [-15.386, 4.08, 0.0], [-11.539, 4.08, 0.0], [-5.77, 2.72, 0.0], [-1.923, 2.72, 0.0], [-17.309, 2.72, 0.0], [-13.462, 2.72, 0.0], [-9.616, 2.72, 0.0], [-5.77, 1.36, 1.923], [-1.923, 1.36, 1.923], [-17.309, 1.36, 1.923], [-13.462, 1.36, 1.923], [-9.616, 1.36, 1.923], [-3.846, 0.0, 1.923], [-19.232, 0.0, 1.923], [-15.386, 0.0, 1.923], [-11.539, 0.0, 1.923], [-7.693, 0.0, 1.923], [-3.846, 4.08, 3.846], [0.0, 4.08, 3.846], [-15.386, 4.08, 3.846], [-11.539, 4.08, 3.846], [-7.693, 4.08, 3.846], [-1.923, 2.72, 3.846], [-17.309, 2.72, 3.846], [-13.462, 2.72, 3.846], [-9.616, 2.72, 3.846], [-5.77, 2.72, 3.846], [-1.921, 1.357, 5.735], [-17.273, 1.382, 5.838], [-13.475, 1.329, 5.81], [-9.629, 1.342, 5.756], [-5.792, 1.392, 5.771], [0.039, 0.055, 5.687], [-15.399, -0.051, 5.821], [-11.555, -0.033, 5.802], [-7.706, 0.012, 5.766], [-3.862, 0.027, 5.758], [-19.115, 4.042, 7.492], [-1.869, 2.805, 7.57], [-5.825, 2.823, 7.653], [-15.418, 3.98, 7.752], [-3.834, 4.104, 7.675], [-9.621, 2.679, 7.679], [-11.536, 4.025, 7.734], [-7.769, 4.166, 7.736], [-13.481, 2.632, 7.792], [-17.348, 2.567, 7.924], [-19.075, 5.417, 9.324], [-3.822, 0.211, 9.449], [-1.804, 1.422, 9.446], [-5.808, 1.427, 9.514], [-7.768, 0.125, 9.69], [-9.702, 1.576, 9.766], [-11.097, 5.076, 9.813], [-15.103, 4.929, 9.897], [-13.942, 1.522, 9.891], [-18.247, 1.913, 10.092], [-16.421, 1.042, 11.195], [-12.893, 5.162, 11.29], [-10.348, 3.289, 11.321], [-1.261, 2.7, 11.311], [-0.935, 5.078, 11.334], [-15.122, 3.148, 11.425], [-5.84, 2.739, 11.431], [-8.02, 4.037, 11.542], [-12.754, 2.652, 11.67], [-3.341, 5.238, 11.67], [-18.779, 2.708, 12.958], [-4.683, 3.92, 13.074], [-16.694, 4.988, 13.166], [-14.452, 1.183, 13.174], [-4.826, 1.202, 13.246], [-2.078, 1.344, 13.215], [-9.581, 5.147, 13.304], [-14.223, 4.246, 13.356], [-9.508, 2.467, 13.358], [-19.059, 0.191, 13.302], [-7.094, 5.324, 13.441], [-7.102, 2.584, 13.444], [-11.731, 1.171, 13.459], [-11.729, 3.948, 13.544], [-16.422, 2.589, 13.524], [-2.107, 3.94, 13.551], [-17.939, 1.258, 15.1], [-3.671, 2.552, 15.177], [-13.262, 2.546, 15.206], [-3.663, 5.291, 15.216], [-8.503, 3.919, 15.26], [-13.256, 5.308, 15.264], [-18.123, 3.943, 15.267], [-8.461, 1.172, 15.361], [-15.536, 3.894, 15.492], [-5.907, 1.216, 15.612], [-1.047, 5.317, 15.498], [-1.05, 2.571, 15.513], [-10.697, 2.531, 15.609], [-10.695, 5.302, 15.657], [-5.922, 3.955, 15.566], [-15.466, 1.188, 15.617], [-2.603, 3.934, 17.331], [-12.215, 1.229, 17.371], [-17.039, 2.592, 17.304], [-7.389, 5.282, 17.393], [-17.031, 5.299, 17.287], [-7.39, 2.572, 17.384], [-2.57, 1.218, 17.313], [-12.205, 3.918, 17.362], [-0.041, 3.952, 17.661], [-9.618, 1.214, 17.755], [-4.801, 2.587, 17.714], [-14.44, 5.291, 17.684], [-4.799, 5.297, 17.724], [-14.451, 2.574, 17.661], [-0.009, 1.231, 17.681], [-9.61, 3.928, 17.747], [-6.293, 3.938, 19.529], [-15.962, 1.218, 19.413], [-1.529, 2.582, 19.442], [-11.123, 5.286, 19.462], [-1.53, 5.305, 19.444], [-11.118, 2.574, 19.47], [-6.286, 1.214, 19.523], [-15.958, 3.934, 19.414], [-3.735, 3.944, 19.841], [-13.364, 1.218, 19.778], [-8.522, 2.58, 19.874], [-18.178, 5.306, 19.772], [-8.526, 5.287, 19.864], [-18.18, 2.578, 19.771], [-3.723, 1.228, 19.871], [-13.354, 3.93, 19.785], [-10.006, 3.938, 21.672], [-0.435, 1.223, 21.536], [-5.205, 2.578, 21.644], [-14.905, 5.288, 21.483], [-5.201, 5.307, 21.663], [-14.903, 2.576, 21.494], [-10.042, 1.199, 21.595], [-0.405, 3.939, 21.564], [-7.435, 3.946, 21.98], [-17.16, 1.226, 21.911], [-12.264, 2.588, 21.871], [-2.59, 5.303, 21.987], [-12.27, 5.275, 21.863], [-2.586, 2.603, 21.991], [-7.454, 1.204, 22.022], [-17.123, 3.931, 21.872]]}, "structure_relaxed_in_r2scan": {"lattice_angstrom": [[0.0, 5.44, 0.0], [-19.232, 0.0, 0.0], [3.677, 1.383, 38.126]], "species": ["W", "W", "Rh", "Rh", "Rh", "Rh", "Rh", "Rh", "W", "Rh", "Rh", "Rh", "Rh", "W", "Rh", "Si", "Si", "Si", "Si", "W", "Si", "Si", "Rh", "Rh", "Rh", "Rh", "Rh", "Rh", "Rh", "Rh", "Rh", "Rh", "Rh", "Si", "Si", "Si", "Si", "Si", "Si", "Si", "Si", "Si", "Rh", "Si", "Si", "Si", "Si", "Si", "Si", "Si", "Si", "Si", "Si", "Si", "Si", "Si", "Si", "Si", "Si", "Si", "Si", "Si", "Si", "Si", "Si", "Si", "Si", "Si", "Si", "Si", "Si", "Si", "Si", "Si", "Si", "Si", "Si", "Si", "Si", "Si", "Si", "Si", "Si", "Si", "Si", "Si", "Si", "Si", "Si", "Si", "Si", "Si", "Si", "Si", "Si", "Si", "Si", "Si", "Si", "Si", "Si", "Si", "Si", "Si", "Si", "Si", "Si", "Si", "Si", "Si", "Si", "Si", "Si", "Si", "Si", "Si", "Si", "Si", "Si", "Si", "Si", "Si", "Si", "Si", "Si", "Si", "Si", "Si", "Si", "Si", "Si", "Si", "Si", "Si", "Si", "Si", "Si", "Si", "Si", "Si", "Si", "Si", "Si", "Si", "Si", "Si", "Si", "Rh", "Si", "Rh", "Rh", "Si", "Rh", "Rh", "Si", "Si", "Si", "Si", "Rh", "Rh", "Rh", "Rh", "W", "Rh", "Si", "Si", "Si", "Si", "Rh", "Rh", "W", "Rh", "Si", "W", "Rh", "Rh", "Rh", "Rh", "Rh", "Rh", "W", "W", "Rh", "Rh", "Rh", "Rh", "Rh", "Rh", "W", "W", "W", "W", "Rh", "Rh", "Rh", "Rh", "Rh", "Rh", "Rh", "Rh", "Rh", "Rh", "Rh", "Rh", "W", "W", "W", "W", "Rh", "Rh", "Rh", "Rh", "Rh", "Rh", "Rh", "Rh", "Rh", "Rh", "Rh", "Rh", "W", "W", "W", "W", "Rh", "Rh", "Rh", "Rh", "Rh", "Rh", "Rh", "Rh", "Rh", "Rh", "Rh", "Rh", "W", "W"], "cartesian_positions_angstrom": [[-7.592, 5.184, -14.403], [-17.496, 2.533, -14.601], [-7.778, 2.519, -14.38], [-3.233, 4.011, -14.465], [-17.39, 5.22, -14.633], [-12.649, 1.169, -14.474], [-12.649, 3.909, -14.367], [-3.414, 1.282, -14.297], [-14.863, 5.241, -14.115], [-0.535, 1.205, -14.18], [-10.024, 1.153, -14.042], [-9.998, 3.934, -14.047], [-0.512, 3.898, -14.212], [-5.425, 2.972, -13.748], [-15.009, 2.585, -14.076], [-5.25, 5.524, -13.382], [-1.906, 2.518, -12.819], [-2.063, 5.337, -12.77], [-9.127, 5.453, -12.138], [-11.639, 2.516, -12.472], [-9.085, 2.492, -12.206], [-18.531, 5.248, -12.664], [-6.913, 1.258, -11.9], [-16.827, 3.791, -12.113], [-7.362, 3.978, -11.949], [-16.712, 1.174, -12.353], [-11.369, 5.124, -11.864], [-13.887, 1.172, -12.056], [-3.314, 3.802, -11.44], [-13.997, 3.839, -11.781], [-4.014, 1.114, -11.444], [-0.287, 1.265, -11.212], [-0.469, 3.888, -11.294], [-5.437, 3.079, -11.098], [-17.914, 2.606, -10.246], [-15.467, 2.328, -10.654], [-15.611, 5.24, -10.799], [-10.576, 3.292, -10.361], [-2.174, 2.145, -10.053], [-10.832, 0.029, -9.442], [-12.88, 2.498, -10.113], [-7.525, 5.12, -9.81], [-9.132, 1.468, -9.957], [-13.117, 5.434, -10.123], [-3.349, 5.214, -9.574], [-5.678, 1.135, -9.644], [-0.92, -0.155, -9.49], [-14.952, 0.692, -8.792], [-17.4, 2.884, -7.87], [-5.736, 2.623, -7.759], [-11.356, 4.069, -7.59], [-15.422, 4.16, -7.573], [-9.543, 2.534, -7.788], [-1.992, 2.74, -7.707], [-7.664, 3.948, -7.756], [-3.908, 4.086, -7.607], [-0.125, 4.186, -7.59], [-13.419, 2.867, -7.766], [-13.424, 1.393, -5.829], [-9.548, 1.327, -5.769], [-5.78, 1.344, -5.771], [-1.959, 1.367, -5.786], [-17.332, 1.44, -5.872], [-11.491, 0.031, -5.724], [-7.661, -0.074, -5.817], [-3.867, 0.01, -5.726], [-0.016, 0.071, -5.704], [-15.396, 0.071, -5.698], [-11.539, 4.08, -3.846], [-7.693, 4.08, -3.846], [-3.846, 4.08, -3.846], [0.0, 4.08, -3.846], [-15.386, 4.08, -3.846], [-9.616, 2.72, -3.846], [-5.77, 2.72, -3.846], [-1.923, 2.72, -3.846], [-17.309, 2.72, -3.846], [-13.462, 2.72, -3.846], [-9.616, 1.36, -1.923], [-5.77, 1.36, -1.923], [-1.923, 1.36, -1.923], [-17.309, 1.36, -1.923], [-13.462, 1.36, -1.923], [-7.693, 0.0, -1.923], [-3.846, 0.0, -1.923], [-19.232, 0.0, -1.923], [-15.386, 0.0, -1.923], [-11.539, 0.0, -1.923], [-7.693, 4.08, 0.0], [-3.846, 4.08, 0.0], [0.0, 4.08, 0.0], [-15.386, 4.08, 0.0], [-11.539, 4.08, 0.0], [-5.77, 2.72, 0.0], [-1.923, 2.72, 0.0], [-17.309, 2.72, 0.0], [-13.462, 2.72, 0.0], [-9.616, 2.72, 0.0], [-5.77, 1.36, 1.923], [-1.923, 1.36, 1.923], [-17.309, 1.36, 1.923], [-13.462, 1.36, 1.923], [-9.616, 1.36, 1.923], [-3.846, 0.0, 1.923], [-19.232, 0.0, 1.923], [-15.386, 0.0, 1.923], [-11.539, 0.0, 1.923], [-7.693, 0.0, 1.923], [-3.846, 4.08, 3.846], [0.0, 4.08, 3.846], [-15.386, 4.08, 3.846], [-11.539, 4.08, 3.846], [-7.693, 4.08, 3.846], [-1.923, 2.72, 3.846], [-17.309, 2.72, 3.846], [-13.462, 2.72, 3.846], [-9.616, 2.72, 3.846], [-5.77, 2.72, 3.846], [-1.923, 1.354, 5.727], [-17.268, 1.384, 5.835], [-13.482, 1.33, 5.81], [-9.632, 1.354, 5.76], [-5.794, 1.399, 5.774], [0.043, 0.061, 5.682], [-15.404, -0.059, 5.827], [-11.556, -0.022, 5.795], [-7.709, 0.022, 5.764], [-3.867, 0.034, 5.757], [-19.105, 4.017, 7.461], [-1.878, 2.816, 7.543], [-5.827, 2.839, 7.653], [-15.442, 3.972, 7.772], [-3.833, 4.11, 7.671], [-9.624, 2.7, 7.682], [-11.542, 4.058, 7.731], [-7.776, 4.18, 7.733], [-13.48, 2.644, 7.788], [-17.364, 2.528, 7.939], [-19.108, 5.387, 9.285], [-3.798, 0.206, 9.458], [-1.786, 1.422, 9.396], [-5.798, 1.414, 9.493], [-7.777, 0.144, 9.689], [-9.712, 1.621, 9.772], [-11.071, 5.103, 9.805], [-15.098, 4.925, 9.916], [-13.939, 1.524, 9.883], [-18.325, 1.879, 10.107], [-16.453, 1.055, 11.155], [-12.867, 5.167, 11.303], [-10.339, 3.343, 11.372], [-1.256, 2.643, 11.3], [-0.929, 5.032, 11.334], [-15.108, 3.12, 11.41], [-5.862, 2.696, 11.422], [-7.968, 4.052, 11.525], [-12.732, 2.628, 11.652], [-3.333, 5.16, 11.668], [-18.769, 2.633, 12.957], [-4.736, 3.906, 13.095], [-16.647, 5.02, 13.183], [-14.391, 1.19, 13.173], [-4.826, 1.192, 13.209], [-2.117, 1.309, 13.193], [-9.563, 5.09, 13.3], [-14.254, 4.235, 13.346], [-9.472, 2.438, 13.345], [-19.055, 0.201, 13.268], [-7.09, 5.317, 13.431], [-7.08, 2.56, 13.462], [-11.683, 1.179, 13.455], [-11.801, 3.983, 13.523], [-16.421, 2.552, 13.475], [-2.089, 3.907, 13.534], [-17.972, 1.234, 15.121], [-3.644, 2.528, 15.145], [-13.248, 2.53, 15.196], [-3.673, 5.27, 15.208], [-8.522, 3.918, 15.238], [-13.27, 5.288, 15.275], [-18.129, 3.91, 15.204], [-8.456, 1.156, 15.362], [-15.537, 3.859, 15.481], [-5.894, 1.205, 15.585], [-1.058, 5.299, 15.469], [-1.071, 2.565, 15.522], [-10.704, 2.532, 15.6], [-10.715, 5.301, 15.664], [-5.924, 3.936, 15.54], [-15.474, 1.168, 15.591], [-2.608, 3.918, 17.309], [-12.203, 1.217, 17.378], [-17.03, 2.577, 17.268], [-7.37, 5.276, 17.362], [-17.012, 5.275, 17.256], [-7.377, 2.551, 17.358], [-2.544, 1.185, 17.294], [-12.18, 3.897, 17.35], [-0.025, 3.942, 17.624], [-9.595, 1.2, 17.765], [-4.778, 2.564, 17.695], [-14.43, 5.269, 17.67], [-4.783, 5.276, 17.722], [-14.441, 2.548, 17.64], [-0.002, 1.213, 17.657], [-9.606, 3.913, 17.737], [-6.267, 3.904, 19.498], [-15.943, 1.2, 19.394], [-1.501, 2.559, 19.405], [-11.108, 5.274, 19.45], [-1.516, 5.279, 19.414], [-11.098, 2.566, 19.47], [-6.257, 1.196, 19.497], [-15.936, 3.911, 19.398], [-3.718, 3.904, 19.827], [-13.345, 1.209, 19.772], [-8.493, 2.555, 19.85], [-18.152, 5.291, 19.715], [-8.501, 5.266, 19.842], [-18.155, 2.562, 19.722], [-3.691, 1.213, 19.872], [-13.342, 3.913, 19.774], [-9.983, 3.926, 21.654], [-0.396, 1.195, 21.485], [-5.147, 2.529, 21.653], [-14.881, 5.274, 21.471], [-5.161, 5.272, 21.629], [-14.868, 2.577, 21.496], [-10.023, 1.179, 21.569], [-0.376, 3.927, 21.471], [-7.394, 3.92, 21.924], [-17.114, 1.238, 21.836], [-12.238, 2.572, 21.877], [-2.577, 5.22, 21.936], [-12.247, 5.245, 21.842], [-2.523, 2.517, 22.046], [-7.421, 1.176, 21.965], [-17.125, 3.936, 21.87]]}}], "notes_on_the_results": {"notes": ["in all of its cells the two crystals have mixed, so the interface isn't abrupt: the barrier there is that of the mixed layer found, and not of the contact's own crystal and face, and the interface energy includes the heat of that reaction, as far as this thin cell and short search let it go", "the search could add or remove atoms at the chemical potentials given, as if from a reservoir, and the interface energy includes what that gained; had the two crystals been their only source, with pure elements left over, the same cells would give −0.06 J/m², or less if those elements reacted in turn"]}, "run_times": ["structure search with the learned potential PET-MAD, 2 runs (238 to 255 atoms): 801 to 860 s each on 16 vCPUs (Intel Xeon).", "r²SCAN relaxation in our DFT code, 2 runs (238 to 255 atoms): 451 to 987 s each on 60 vCPUs (AMD EPYC).", "r²SCAN single point in our DFT code (255 atoms): 1,257 s on 60 vCPUs (AMD EPYC).", "r²SCAN single point in our DFT code (238 atoms): 179 s on 60 vCPUs (AMD EPYC)."]}